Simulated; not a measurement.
{"formula": "C22H22Cl2S2", "space_group": "P-1", "property": "refractive index and optical absorption", "method": {"name": "r²SCAN+rVV10 by independent particles, moved to HSE06's gap, without excitons, local fields, phonons or spin–orbit coupling", "program": "dft", "known_error": "In our tests on three crystals of molecules or rare-gas atoms the refractive index was 6 to 9% too high, partly because their relaxed cells are denser than the measured ones."}, "notes": ["Local fields, which are strong in a molecule or a molecular ion, would lower the index most along its bonds, and can halve the birefringence.", "The onsets rest on HSE06's gap, which is too narrow in such crystals, and leave out excitons, which lower a real edge and so take back much of that error, or reverse it. In our two tests, that gap lay 0.3 and 0.4 eV above the measured edge of absorption.", "Coordinates of k are in the reciprocal axes of the conventional cell.", "The remaining notes are on the crystal's structure and ground state.", "In a crystal of molecules, the gap in r²SCAN+rVV10 was typically 35 to 45% narrower than by G₀W₀ in our tests."], "structure": {"cell": {"a": 5.223, "b": 7.706, "c": 11.87, "alpha": 100.67, "beta": 91.72, "gamma": 102.82}, "sites": [["C", "2i", 0.0732, 0.4991, 0.2976], ["C", "2i", 0.0654, 0.3753, 0.7189], ["C", "2i", 0.2332, 0.7203, 0.4593], ["C", "2i", 0.2492, 0.5477, 0.3997], ["C", "2i", 0.3003, 0.9205, 0.101], ["C", "2i", 0.2611, 0.3881, 0.8159], ["C", "2i", 0.3806, 0.8053, 0.563], ["C", "2i", 0.4257, 0.7583, 0.0887], ["C", "2i", 0.387, 0.2264, 0.8073], ["C", "2i", 0.4248, 0.4558, 0.4467], ["C", "2i", 0.4525, 0.2821, 0.3915], ["H", "2i", 0.1656, 0.9123, 0.027], ["H", "2i", 0.1899, 0.9297, 0.1777], ["H", "2i", 0.165, 0.4063, 0.8969], ["H", "2i", 0.2736, 0.632, 0.0787], ["H", "2i", 0.2341, 0.1005, 0.7985], ["H", "2i", 0.3389, 0.2158, 0.3117], ["H", "2i", 0.3628, 0.9383, 0.6062], ["H", "2i", 0.4509, 0.047, 0.1106], ["H", "2i", 0.4148, 0.513, 0.8213], ["H", "2i", 0.5333, 0.7475, 0.0108], ["H", "2i", 0.5054, 0.7857, 0.2705], ["S", "2i", 0.0149, 0.8122, 0.391], ["Cl", "2i", -0.0225, 0.699, 0.8056]], "relaxed_in": "r²SCAN+rVV10", "starting_structure": "a measured one from the Crystallography Open Database"}, "values": {"refractive_index_at_long_wavelengths": 1.91, "electronic_permittivity": 3.67, "refractive_index_at_589_nm": 2.01, "refractive_index_at_589_nm_by_polarisation": {"at 48° from a": 1.61, "at 51° from b": 2.05, "at 42° from a": 2.31}, "birefringence_at_long_wavelengths": 0.538, "birefringence_at_589_nm": 0.695, "abbe_number": 10, "onset_of_direct_absorption_at_1_per_μm_eV": 3.4, "onset_above_band_gap_eV": 0.16, "onset_of_direct_absorption_at_10_per_μm_eV": 3.42, "direct_absorption_at_589_nm_per_μm": 0, "efficiency_of_an_ideal_solar_cell_0.5_μm_thick_by_direct_absorption_percent": 1.4}, "ground_state": {"method": "r²SCAN+rVV10", "program": "dft", "energy_above_hull_meV_per_atom": 108, "magnetic_order": "none"}, "notes_on_the_results": {"notes": ["Every transition is moved up by 0.62 eV, which makes the least direct gap 3.40 eV, as in HSE06. The band gap in HSE06 is 3.25 eV, and without phonons nothing is absorbed between the two.", "The transition across r²SCAN+rVV10's least direct gap, at a point near k = (0.36, 0.22, −0.3), is allowed: its Kane energy 2|p|²/m is 1.54 eV, as a mean over polarisations.", "Some polarisation reaches 1 per μm at 3.40 eV, and at 4.73 eV all of them do, a spread of 1.32 eV. The first polarisation lies at 40° from a and the last at 44° from a, 83° apart. In between, the strongest absorption falls back to 1.8 per μm, at 3.91 eV.", "Up to 10 eV, the mean ε₂, smoothed by 0.1 eV, has 7 peaks, of which the lowest in energy and the most prominent are 5.3 at 3.6 eV, 2.7 at 4.2 eV, 5.1 at 4.9 eV and 2.2 at 6.9 eV."]}, "run_times": {"this_property": ["HSE06 single point with band energies (48 atoms, 24 k-points, bands at 7 k-points): 28 s on 32 vCPUs (AMD EPYC).", "r²SCAN+rVV10 single point with independent-particle optics (48 atoms, 40 k-points, 20-point k-mesh for the optics, 181 bands, k·p interpolation between the k-points): 31 s on 16 vCPUs (AMD EPYC).", "r²SCAN+rVV10 single point with independent-particle optics (48 atoms, 40 k-points, 1 k-point for the optics, 67 empty bands): 20 s on 16 vCPUs (AMD EPYC).", "Together these used 29 vCPU-minutes."]}}